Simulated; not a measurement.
{"formula": "NbGe2", "space_group": "Fddd", "property": "electric field gradients and quadrupole couplings", "method": {"name": "r²SCAN", "program": "dft", "known_error": "In our tests on 74 crystals, 83 quadrupole couplings of various elements lay typically 10% from the measured ones, and within 25% four times in five, though small ones can be far off."}, "notes": ["The gradients are for atoms at rest. Vzz is the tensor's principal value of largest size. A coupling is the size of eQVzz/h, for the isotope's tabulated quadrupole moment Q (Stone, IAEA, INDC(NDS)-0833, 2021)."], "caution": "Some of these results are doubtful; see the notes after them.", "values": {"sites": {"Nb": {"Vzz_1e21_V_per_m2": 4.98, "asymmetry": 0.26, "Vzz_axis": "along b", "isotope": "93Nb", "quadrupole_coupling_size_MHz": 38.5, "highest_NQR_line_MHz": 6.38}, "Ge": {"Vzz_1e21_V_per_m2": -11.5, "asymmetry": 0.21, "isotope": "73Ge", "quadrupole_coupling_size_MHz": 54.7, "highest_NQR_line_MHz": 9.08}}}, "structure": {"origin_choice": 2, "cell": {"a": 4.989, "b": 8.879, "c": 8.841}, "sites": [["Nb", "8a", 0.125, 0.125, 0.125], ["Ge", "16f", 0.125, 0.4688, 0.125]], "relaxed_in": "r²SCAN", "starting_structure": "a calculated one from the Alexandria database"}, "ground_state": {"method": "r²SCAN", "program": "dft", "energy_above_hull_meV_per_atom": 38, "magnetic_order": "none"}, "notes_on_the_results": {"notes": ["By Löwdin's projections, Nb's d orbitals hold 4.48 electrons, and dxy + dx²−y² − (dxz + dyz)/2 − dz² is +0.18, with z along the axis of Vzz. These counts move charge from anions to cations, so they compare only between sites with like neighbours, and to about 0.03 electron. A positive imbalance makes Vzz more positive, but uneven p orbitals, which aren't counted, often outweigh it.", "At Ge, a coarser mesh of k-points may change the gradient by up to a quarter, or by 0.04 × 10²¹ V/m² where it is small.", "The remaining notes are on the crystal's structure and ground state.", "The crystal lies 38 meV per atom above another structure of this formula, one from the Materials Project in space group P6_222."]}, "run_times": {"this_property": ["r²SCAN single point with electric field gradients, 2 runs (6 atoms): 12 s (13×13×13 k-mesh) and 13 s (4,000 k-points) on 16 vCPUs (AMD EPYC).", "r²SCAN single point (6 atoms, 864 k-points): 17 s on 4 vCPUs (AMD EPYC).", "Together these used 7.8 vCPU-minutes."]}}